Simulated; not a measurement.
{"formula": "PtTiSe4", "space_group": "P2/m", "property": "relaxed structure and formation energy", "method": {"name": "r²SCAN+rVV10", "program": "dft", "known_error": "On layered crystals in our tests, it missed measured formation enthalpies by 0.08 eV per atom and volumes by 1.9% on average. Its competing phases and elements may have used any of our builds. Put on one zero, their energies agreed within 0.13 meV per atom in nine of ten, but about one magnetic run in fifty ended in another state."}, "notes": ["A learned potential took the relaxation's first steps, and DFT finished it. No distortion of lower symmetry was looked for, except any that an order of spins or orbitals brings, so the crystal may be unstable against one.", "The values with spin–orbit coupling rest on a further run, with no atom moved. All the others leave it out. The states at the Fermi level that it has with the coupling are averaged over about 0.1 eV.", "The hull is built from a list of measured and predicted phases of these elements, in the same method. Most of those were relaxed by a learned potential and then loosely by DFT, which in a few left the potential's cell as it was.", "In our tests the cohesive energies of 22 transition metals missed by 0.4 eV per atom on average, and a compound carries its elements' errors in proportion.", "A label such as Se1 counts that element's sites, in the structure's order.", "The formation energy is relative to fcc Pt, ω-Ti (lower in r²SCAN+rVV10 than its usual form) and trigonal Se.", "Our list of phases has no other structure of this formula, so none was compared."], "caution": "Some of these results are doubtful; see the notes after them.", "structure": {"cell": {"a": 6.111, "b": 3.64, "c": 5.97, "beta": 91.2}, "sites": [["Pt", "1a", 0, 0, 0], ["Ti", "1e", 0.5, 0.5, 0], ["Se", "2m", 0.3298, 0, 0.7473], ["Se", "2n", 0.1617, 0.5, 0.2431]], "relaxed_in": "r²SCAN+rVV10", "before_relaxation": {"source": "a calculated one from the Alexandria database", "space_group": "P2/m", "cell": {"a": 6.111, "b": 3.67, "c": 6.522, "beta": 90.57}, "sites": [["Pt", "1a", 0, 0, 0], ["Ti", "1e", 0.5, 0.5, 0], ["Se", "2m", 0.3344, 0, 0.7655], ["Se", "2n", 0.1583, 0.5, 0.2263]]}}, "values": {"formation_energy_eV_per_atom": -0.796, "energy_above_hull_meV_per_atom": 77, "cohesive_energy_eV_per_atom": 4.44, "band_gap_eV": 0.1, "gap_is_direct": false, "least_direct_gap_eV": 0.27, "density_g_per_cm3": 6.99, "volume_Å3_per_atom": 22.13, "magnetic_order": "none", "formation_energy_with_spin_orbit_eV_per_atom": -0.792, "band_gap_with_spin_orbit_eV": 0.0, "states_at_fermi_level_with_spin_orbit_per_eV_per_atom": 0.04, "dimensions_of_bonding": 2, "is_polar": false, "nearest_neighbours_Å": {"Pt–Se": 2.52, "Ti–Se": 2.55}, "neighbours": {"Pt": "6 Se (4 at 2.52 and 2 at 2.54 Å) [PtSe₆ octahedron]", "Ti": "6 Se (2 at 2.55 and 4 at 2.57 Å) [TiSe₆ octahedron]", "Se1": "1 Pt at 2.54 Å and 2 Ti at 2.57 Å", "Se2": "2 Pt at 2.52 Å and 1 Ti at 2.55 Å"}, "shortest_distances_of_other_pairs_Å": {"Pt–Ti": 3.56, "Pt–Pt": 3.64, "Ti–Ti": 3.64}, "lowest_mixture_of_other_formulas": [{"formula": "PtSe2", "space_group": "P-3m1", "share_of_atoms": 0.5, "formation_energy_eV_per_atom": -0.443, "structure_is_from": "the Materials Project"}, {"formula": "TiSe2", "space_group": "P-3m1", "share_of_atoms": 0.5, "formation_energy_eV_per_atom": -1.304, "structure_is_from": "the Materials Project"}], "energy_above_that_mixture_meV_per_atom": 77}, "notes_on_the_results": {"notes": ["With a gap as narrow as this crystal's, r²SCAN+rVV10 can put the wrong valley lowest, as it does in Ge.", "Through its 6 Se, Pt shares edges with 2 Pt and 4 Ti. Through its 6 Se, Ti shares edges with 4 Pt and 2 Ti.", "The strongest bonds, judged by their lengths, form layers, and the shortest contact between those is Se–Se at 3.65 Å.", "No moments survive from a start with parallel spins.", "The band gap is indirect, from Γ to a point near k = (0.22, 0.24, 0.15). The least direct gap lies at Γ. Here k is in the reciprocal axes of the conventional cell.", "With spin–orbit coupling any gap is at most 0.01 eV.", "In r²SCAN+rVV10, a gap as narrow as this crystal's is often half the real one, or less."]}, "run_times": {"relaxation_and_ground_state": ["The learned potential PET-MAD, first guess at the structure, which DFT may not use (6 atoms): 13 s on 4 vCPUs (AMD EPYC).", "r²SCAN+rVV10 single point, 5 runs (6 atoms): from 8 s (90 k-points, spin-polarised, light settings) to 13 s (384 k-points) on 4 vCPUs (AMD EPYC), summing to 48 s.", "r²SCAN+rVV10 relaxation, 2 runs (6 atoms): 9 s (294 k-points, 2 steps) and 15 s (252 k-points, 8 steps) on 16 vCPUs (AMD EPYC).", "r²SCAN+rVV10 single point with band energies (6 atoms, 160 k-points, bands at 286 k-points): 9 s on 16 vCPUs (AMD EPYC).", "r²SCAN+rVV10 single point with band energies, 2 runs (6 atoms, 160 k-points): 11 s (bands at 60 k-points) and 11 s (bands at 30 k-points) on 4 vCPUs (AMD EPYC).", "r²SCAN+rVV10+SOC single point with band energies (6 atoms, 90 k-points, bands at 13 k-points): 8 s on 16 vCPUs (AMD EPYC).", "r²SCAN+rVV10+SOC single point with density of states (6 atoms, 160 k-points, 1,280-point k-mesh for the density of states): 1.9 min on 16 vCPUs (AMD EPYC).", "Together these used 47 vCPU-minutes."]}}